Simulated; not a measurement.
{"formula": "Sc2Pt3Si5", "space_group": "Ibam", "property": "optical response and colour of a metal", "method": {"name": "r²SCAN", "program": "dft", "known_error": "In our tests on 21 metals, its reflectance near 633 nm missed the measured one by 4 percentage points in the median, but by 19 to 28 in copper, TiN and AuAl₂, and in an earlier test by 38 in VN."}, "notes": ["The spectrum is that of independent particles, without local fields or spin–orbit coupling. The free electrons' damping isn't calculated, but taken as 0.1 eV. The transitions between bands are smeared by 0.1 eV, and their lifetimes, which would smooth peaks and dips, are left out.", "A reflectance is a flat surface's at normal incidence, and the colour is that of its mirror reflection in daylight. They and ε are means over polarisations. The film is free-standing and has that mean ε, and the sunlight is AM1.5G. The sphere is far smaller than the wavelength, and a value for a range is a mean over photon energy.", "The lowest plasmon is taken as the first energy at which ε₁ rises through zero with an ε₂ under 2, or under 5 if that zero is sharp. The strongest peak of energy loss can lie far higher. Over 8 eV ε₁ often grazes zero, so the plasmon can be many eV wide, and another zero could have counted. Its energy hasn't been tested against measurement."], "structure": {"cell": {"a": 9.988, "b": 10.94, "c": 5.929}, "sites": [["Sc", "8j", 0.2234, 0.3688, 0], ["Pt", "4a", 0, 0, 0.25], ["Pt", "8j", 0.118, 0.6373, 0], ["Si", "4b", 0.5, 0, 0.25], ["Si", "8g", 0, 0.2299, 0.25], ["Si", "8j", 0.1522, 0.1119, 0]], "relaxed_in": "r²SCAN", "starting_structure": "a guess, made by putting other elements into a known structure and scaling its cell"}, "values": {"unscreened_plasma_energy_of_free_electrons_eV": 2.62, "least_unscreened_plasma_energy_over_polarisations_eV": 1.88, "polarisation_of_plasmon_and_onset": "along c", "lowest_plasmon_eV": 19.11, "interband_onset_eV": null, "reflectance_percent": {"450 nm": 49, "550 nm": 49, "633 nm": 51, "650 nm": 51}, "permittivity_at_633_nm": {"ε1": 5.8, "ε2": 21}, "interband_ε2": {"0.5 eV": 47, "0.75 eV": 27, "1 eV": 28, "1.25 eV": 29, "1.5 eV": 24, "2 eV": 21, "3 eV": 17, "5 eV": 9.0}, "colour_CIELAB": {"L*": 76, "a*": 1, "b*": 0, "C*": 1}, "sunlight_absorbed_by_an_opaque_piece_percent": 47, "daylight_through_a_10_nm_film_percent": 23, "width_of_hyperbolic_range_eV": 0.0, "absorption_of_a_small_sphere_in_water_um2_per_um3": {"400 to 700 nm": 12, "700 to 1350 nm": 4.7}, "mean_interband_ε2_from_800_to_2500_nm": 29}, "ground_state": {"method": "r²SCAN", "program": "dft", "energy_above_hull_meV_per_atom": 36, "magnetic_order": "none"}, "notes_on_the_results": {"notes": ["The free electrons' plasma energy is 2.62 eV (1.9 along a, 2.8 along b and 3.0 along c). The plasmon is given for light polarised along c, where the crystal conducts best. That polarisation's ε₁ first rises through zero at 0.76 eV, but with an ε₂ of 26 that is too damped to count as a plasmon. The lowest zero that is sharp, or has little loss, is the plasmon at 19.11 eV.", "For light polarised along c, the ε₂ of the transitions between bands is already over 1 at 0.3 eV, the lowest energy that is looked at, so no onset is given. A clear window, in which it stays under 1 just above the plasmon, is looked for only where the plasmon lies under 5 eV.", "At 633 nm, depending on the polarisation, it reflects 54% along a, 49% along b and 48% along c, a contrast of 5 points by the unrounded values.", "The absorption of a small sphere of it in water has no strong, clear peak between 0.5 and 5 eV, but rises to 54 μm² per μm³ by 5 eV. The sphere's plasmon needs ε₁ near −3.5 and a small ε₂.", "From 2.90 eV to 4.93 eV, ε₁ is negative for one polarisation and positive for another, and that is the widest of several such stretches. But to count as hyperbolic it has to be larger in size than ε₂ in both, and no such range is 0.05 eV wide. Within that stretch it comes nearest at 4.14 eV, where ε is −1.8 + 11i along a, 2.1 + 13i along b and −0.57 + 10i along c."]}, "run_times": {"this_property": ["r²SCAN single point with independent-particle optics (20 atoms, 180 k-points, 90-point k-mesh for the optics, 244 bands, k·p interpolation between the k-points): 80 s on 16 vCPUs (Intel Xeon)."]}}